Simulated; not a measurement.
{"formula": "C8H8Br4", "space_group": "P2_1/c", "property": "Bader charges", "method": {"name": "r²SCAN+rVV10, with Bader's analysis of the density", "program": "our DFT code", "known_error": "In our tests on over 100 crystals, our DFT code's and VASP's mean charges of an element differed by 0.01 e in the median, and by about 0.3 e at most, in perchlorates, where our DFT code's match a calculation with all the electrons."}, "notes": ["Sites are numbered by element in the order of the structure's list, and are given only where an element's atoms differ by 0.05 e or more.", "A Bader charge is not an oxidation state: in a salt it's usually smaller, and in an alloy it also counts how the atoms share the space.", "Our own script averages the atoms' charges, and gives any maximum of the density on a bond between two like atoms of a non-metal or metalloid to those atoms.", "The remaining notes are on the crystal's structure and ground state.", "In a crystal of molecules, the gap in r²SCAN+rVV10 was typically 35 to 45% narrower than by G₀W₀ in our tests."], "structure": {"cell": {"a": 6.513, "b": 12.261, "c": 8.141, "beta": 127.42}, "sites": [["C", "4e", 0.0653, 0.1077, 0.4648], ["C", "4e", 0.2103, 0.5752, 0.1397], ["C", "4e", 0.2423, 0.0088, 0.523], ["C", "4e", 0.4089, 0.6193, 0.3173], ["H", "4e", 0.0839, 0.1633, 0.3702], ["H", "4e", 0.1326, 0.1515, 0.607], ["H", "4e", 0.1915, 0.5289, 0.8805], ["H", "4e", 0.4414, 0.037, 0.6111], ["Br", "4e", 0.2389, 0.0879, 0.0587], ["Br", "4e", 0.3727, 0.7228, 0.4713]], "relaxed_in": "r²SCAN+rVV10", "starting_structure": "a measured one from the Crystallography Open Database"}, "values": {"mean_charges_e": {"C": -0.02, "H": 0.04, "Br": -0.04}, "charges_of_unlike_sites_e": {"C1": 0.02, "C2": 0.08, "C3": 0.02, "C4": -0.21}, "mean_basin_volumes_Å3": {"C": 9.0, "H": 6.2, "Br": 34.2}}, "ground_state": {"method": "r²SCAN+rVV10", "program": "our DFT code", "energy_above_hull_meV_per_atom": 183, "magnetic_order": "none"}, "run_times": {"this_property": ["Our DFT code, r²SCAN+rVV10 single point with Bader charges (40 atoms, 80 k-points): 17 s on 16 vCPUs (AMD EPYC)."]}}